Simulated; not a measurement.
{"reaction": "ZrCl3(NHiPr) → ZrCl3(NH2) + propene", "what": "Loss of an alkene from NHiPr in trichloro(isopropylamido)zirconium, in the gas", "ligands": {"NHiPr": "isopropylamido", "NH2": "amido"}, "about": "Each species is calculated as one uncharged molecule in vacuum, in its lowest form found, whatever its form in a real solid, liquid or vapour. Molecules are chosen to fill series, and some have never been made.", "series": ["Loss of an alkene from NHiPr in MCl3(NHiPr), in the gas", "Loss of an alkene from X in ZrCl3X, in the gas"], "method": {"program": "The DFT code, in Gaussian basis sets, with all electrons and scalar relativity (X2C).", "structures": "Shapes, conformers and spins were searched with the learned potential OrbMol-v2. The lowest few of each spin were then relaxed in PBE0-D3(BJ), which also gave the harmonic vibrations. That used x2c-TZVPPall on C and H, and the energies' basis on other atoms.", "energies": "Single points on those structures, each with a search for lower electronic states, in x2c-TZVPPall (quadruple zeta from K on) with added diffuse functions, and with no counterpoise correction. Open shells are unrestricted, and so is a singlet where that lowers it. Each species has the spin that is lowest in ωB97M-V, which is the main method. ωB97M(2) is a double hybrid.", "CCSD(T)": "On restricted Hartree–Fock orbitals, in x2c-TZVPPall, plus MP2's change on going to x2c-QZVPPall with added diffuse functions. Hf to Hg instead have cc-pwCVTZ-PP and cc-pwCVQZ-PP, with core potentials. The valence is correlated, with any shells just under it, and the rest is frozen. It isn't extrapolated to a complete basis.", "thermal_terms": "An ideal gas at 1 bar, of rigid rotors with PBE0-D3(BJ)'s unscaled harmonic vibrations. The entropy of modes under about 100 cm⁻¹ is damped by Grimme's formula. Only one conformer counts, so entropies and free energies of floppy molecules are rough. All the methods share these terms, and the spin–orbit shift.", "charges_and_bond_orders": "Intrinsic charges and spin populations come from the DFT code's own form of intrinsic atomic orbitals, and bond orders are Wiberg–Mayer indices in similar orbitals.", "spin_orbit_coupling": "Its shift is that of self-consistent two-component PBE0, in a triple-zeta basis with spin–orbit core potentials on heavy atoms. A light degenerate radical has its first-order lowering instead, and a free F, Cl or Br atom has its hydride's shift plus that lowering (an atom's from the DFT code's built-in PBE atom)."}, "check_against_measurements": "This kind of step is unchecked, as the check had no such case. On 16 measured enthalpies of reductive elimination (of H2, CH4, SiH4 or a halogen, mostly from groups 13 and 14), ωB97M-V is off by a mean of 11 kJ/mol (3.7%), and passes the marks that were set beforehand.", "check_of_the_search": "Of 139 random reactions that were searched again, with 2.5 times the effort and other random starts, 0 of 263 species and 2 of 32 saddles came out over 4 kJ/mol lower. The largest fall in a barrier was 41 kJ/mol (13%). The reaction enthalpies moved by a mean of 0.1 kJ/mol (0.04%). That leaves out 1 whose repeat hadn't ended.", "products_less_reactants": {"enthalpy_at_298_K_kJ_per_mol": {"ωB97M-V": 77.1, "PBE0-D3(BJ)": 89.2, "r²SCAN-D4": 80.9, "ωB97M(2)": 83.0, "CCSD(T)": 79.9}, "agreement": "The 5 values agree on its sign. They span 12 kJ/mol, or 16% of ωB97M-V's.", "its_parts_kJ_per_mol": {"ωB97M-V electronic energy": 89.5, "spin–orbit shift": 0.0, "PBE0-D3(BJ) zero-point energy": -15.7, "heating to 298 K": 3.3}, "PBE0-D3(BJ)_entropy_at_298_K_J_per_mol_K": 191, "ωB97M-V_Gibbs_energy_at_1_bar_kJ_per_mol": {"298 K": 20, "500 K": -21, "700 K": -62}, "D3(BJ)_dispersion's_part_of_PBE0's_value_kJ_per_mol": 15.3}, "barrier": {"path": "One step, in the reactant's spin, in which a hydrogen moves from the alkyl group's second carbon to the ligand's donor atom, whose bond to that group breaks. No other mechanism was searched, and one may be faster.", "search": "It's the lowest found in 16 tries with the learned potential OrbMol-v2, refined in PBE0-D3(BJ). It was followed downhill to both sides in PBE0-D3(BJ) too.", "check_against_measurements": "This kind of step is unchecked, as the check had no such case. A check on 9 measured activation energies (of β-hydride elimination from alkyls of B, Al and Ga, and of the decay of SiH4, Si2H6 and GeH4) missed its marks, as only 5 gave a saddle in PBE0. With ωB97M-V added for such saddles, 9 of the same cases give one, and ωB97M-V is off by a mean of 10 kJ/mol (6.3%), and most on Si2H6, whose saddle lies under its products. Its changes between like molecules are 83% off, and too few are clear for a verdict.", "from_the_separate_reactants_to_the_saddle_without_tunnelling": {"enthalpy_at_298_K_kJ_per_mol": {"ωB97M-V": 283.0, "PBE0-D3(BJ)": 278.0, "r²SCAN-D4": 261.6, "ωB97M(2)": 284.3, "CCSD(T)": 286.7}, "agreement": "The 5 values agree on its sign. They span 25 kJ/mol, or 9% of ωB97M-V's.", "its_parts_kJ_per_mol": {"ωB97M-V electronic energy": 304.9, "spin–orbit shift": 0.0, "PBE0-D3(BJ) zero-point energy": -23.0, "heating to 298 K": 1.0}, "PBE0-D3(BJ)_entropy_at_298_K_J_per_mol_K": 10, "ωB97M-V_Gibbs_energy_at_1_bar_kJ_per_mol": {"298 K": 280, "500 K": 277, "700 K": 274}, "D3(BJ)_dispersion's_part_of_PBE0's_value_kJ_per_mol": -3.3}, "saddle_in_PBE0-D3(BJ)": {"imaginary_wavenumber_cm⁻¹": 1261, "breaking": [{"bond": "C–H", "length_Å": 1.223, "order": 0.56}, {"bond": "N–C", "length_Å": 2.444, "order": 0.23}], "forming": [{"bond": "N–H", "length_Å": 1.651, "order": 0.19}], "moving_hydrogen's_intrinsic_charge_e": 0.3, "centre's_intrinsic_charge_e": 1.25, "atoms_Å": "Zr 0.000 0.000 0.000; Cl -0.067 1.059 -2.113; Cl -2.025 -1.135 0.571; Cl 0.589 1.482 1.767; C 0.548 -3.758 1.186; C 1.245 -2.843 1.990; C 0.623 -2.026 3.034; N 1.283 -1.395 0.022; H 0.578 -2.847 0.369; H 1.111 -4.566 0.732; H -0.489 -3.956 1.428; H 2.324 -2.791 1.903; H 0.811 -2.564 3.976; H -0.455 -1.942 2.907; H 1.081 -1.042 3.125; H 2.147 -1.739 -0.378"}}, "rates": {"method": "Transition-state theory for this one path, with no tunnelling or recrossing. It's capped where the step or its reverse would outrun the collisions of hard spheres 5 Å across. It's the forward rate alone, in the high-pressure limit, so a small molecule at a reactor's pressure can be far slower, and a surface far faster. The rates aren't checked against measurements, and an error of 10 kJ/mol changes one 8-fold at 300 °C. The methods share their entropies, whose error can be tenfold too, and isn't in the spread.", "200 °C": {"log10_of_the_rate_per_s": {"ωB97M-V": -17.7, "PBE0-D3(BJ)": -17.1, "r²SCAN-D4": -15.3, "ωB97M(2)": -17.8, "CCSD(T)": -18.1}, "spread_across_methods_in_powers_of_ten": 2.8, "in_ωB97M-V": {"set_by": "the saddle", "ΔH_kJ_per_mol": 284, "log10_of_the_prefactor_of_exp(−ΔH/RT)_per_s": 13.7}}, "300 °C": {"log10_of_the_rate_per_s": {"ωB97M-V": -12.1, "PBE0-D3(BJ)": -11.6, "r²SCAN-D4": -10.1, "ωB97M(2)": -12.2, "CCSD(T)": -12.4}, "spread_across_methods_in_powers_of_ten": 2.3, "in_ωB97M-V": {"set_by": "the saddle", "ΔH_kJ_per_mol": 285, "log10_of_the_prefactor_of_exp(−ΔH/RT)_per_s": 13.9}}, "400 °C": {"log10_of_the_rate_per_s": {"ωB97M-V": -8.2, "PBE0-D3(BJ)": -7.8, "r²SCAN-D4": -6.5, "ωB97M(2)": -8.3, "CCSD(T)": -8.4}, "spread_across_methods_in_powers_of_ten": 1.9, "in_ωB97M-V": {"set_by": "the saddle", "ΔH_kJ_per_mol": 285, "log10_of_the_prefactor_of_exp(−ΔH/RT)_per_s": 14.0}}}, "species": [{"species": "ZrCl3(NHiPr)", "name": "trichloro(isopropylamido)zirconium", "formula": "C3H8Cl3NZr", "spin": "singlet", "starts_relaxed": {"by the learned potential": 24, "by DFT, until clearly higher": 2}, "in_PBE0-D3(BJ)": {"bonds_to_the_centre": [{"ligand": "Cl", "count": 1, "distances_Å": {"Zr–Cl": 2.338}, "bond_order": 1.02, "relaxed_force_constant_N_per_m": 231, "ligand's_intrinsic_charge_e": -0.36}, {"ligand": "Cl", "count": 2, "distances_Å": {"Zr–Cl": 2.351}, "bond_order": 0.96, "relaxed_force_constant_N_per_m": 221, "ligand's_intrinsic_charge_e": -0.39}, {"ligand": "NHiPr", "count": 1, "distances_Å": {"Zr–N": 1.972}, "bond_order": 1.18, "relaxed_force_constant_N_per_m": 358, "ligand's_intrinsic_charge_e": -0.18}], "angles_degrees": {"Cl–Zr–Cl": [109, 113], "Cl–Zr–N": [106, 108]}, "centre's_charge_e": {"intrinsic": 1.31, "Bader": 2.38}, "dipole_moment_D": 3.53, "highest_filled_level_eV": -7.76, "orbital_gap_eV": 5.73, "zero_point_energy_kJ_per_mol": 297.8, "entropy_at_298_K_J_per_mol_K": 468, "strongest_harmonic_infrared_bands_[cm⁻¹,km/mol]": [[404, 97], [415, 96], [536, 88], [674, 61], [1085, 83]], "atoms_Å": "Zr 0.000 0.000 0.000; Cl -0.805 1.002 -1.953; Cl 0.342 1.523 1.758; Cl 1.969 -1.242 -0.328; C -1.072 -3.538 1.539; C -1.123 -2.049 1.843; C -2.143 -1.710 2.916; N -1.367 -1.276 0.627; H -0.313 -3.752 0.786; H -0.842 -4.110 2.440; H -2.039 -3.879 1.161; H -0.132 -1.750 2.217; H -1.931 -2.251 3.840; H -3.148 -1.989 2.586; H -2.137 -0.641 3.131; H -2.264 -1.484 0.203"}}, {"species": "ZrCl3(NH2)", "name": "amidotrichlorozirconium", "formula": "H2Cl3NZr", "spin": "singlet", "starts_relaxed": {"by the learned potential": 24, "by DFT, until clearly higher": 3}, "in_PBE0-D3(BJ)": {"bonds_to_the_centre": [{"ligand": "Cl", "count": 3, "distances_Å": {"Zr–Cl": 2.336}, "bond_order": 1.02, "relaxed_force_constant_N_per_m": 224, "ligand's_intrinsic_charge_e": -0.36}, {"ligand": "NH2", "count": 1, "distances_Å": {"Zr–N": 1.989}, "bond_order": 1.16, "relaxed_force_constant_N_per_m": 350, "ligand's_intrinsic_charge_e": -0.26}], "angles_degrees": {"Cl–Zr–Cl": [109, 110, 115], "Cl–Zr–N": [107, 109]}, "centre's_charge_e": {"intrinsic": 1.34, "Bader": 2.4}, "dipole_moment_D": 2.8, "highest_filled_level_eV": -8.43, "orbital_gap_eV": 6.22, "zero_point_energy_kJ_per_mol": 72.8, "entropy_at_298_K_J_per_mol_K": 394, "strongest_harmonic_infrared_bands_[cm⁻¹,km/mol]": [[406, 135], [472, 213], [488, 73], [671, 121], [3554, 91]], "atoms_Å": "Zr 0.000 0.000 0.000; Cl 0.424 -2.231 -0.545; Cl -0.817 1.295 -1.764; Cl 1.948 0.984 0.854; N -1.391 -0.005 1.421; H -1.536 -0.750 2.090; H -2.056 0.737 1.597"}}, {"species": "propene", "name": "propene", "formula": "C3H6", "smiles": "C=CC", "spin": "singlet"}], "run_times": ["search over shapes, conformers and spins, with the learned potential OrbMol-v2, 3 runs (7 to 16 atoms): 18 to 90 s each on 4 vCPUs (AMD EPYC).", "PBE0-D3(BJ) relaxations and vibrations, in the DFT code (16 atoms): 353 s on 8 vCPUs (AMD EPYC).", "single points in four functionals, with PBE0's charges and bond orders, in the DFT code, 2 runs (16 atoms): 140 to 177 s each on 8 vCPUs (AMD EPYC).", "PBE0-D3(BJ) relaxations and vibrations, in the DFT code, 2 runs (7 to 9 atoms): 12 to 273 s each on 4 vCPUs (AMD EPYC).", "single points in four functionals, with PBE0's charges and bond orders, in the DFT code, 2 runs (7 to 9 atoms): 27 to 62 s each on 4 vCPUs (AMD EPYC).", "PBE0 single points without and with spin–orbit coupling, in the DFT code, 2 runs (16 atoms): 21 to 22 s each on 8 vCPUs (AMD EPYC).", "CCSD(T) in a triple-zeta basis, and MP2 in a quadruple-zeta one, in the DFT code, 3 runs (7 to 16 atoms): 28 to 456 s each on 16 vCPUs (AMD EPYC).", "PBE0 single points without and with spin–orbit coupling, in the DFT code, 2 runs (7 to 9 atoms): 4 to 7 s each on 4 vCPUs (AMD EPYC).", "CCSD(T) in a triple-zeta basis, and MP2 in a quadruple-zeta one, in the DFT code (9 atoms): 7 s on 8 vCPUs (AMD EPYC).", "search for the saddle point, with the learned potential OrbMol-v2 (16 atoms): 158 s on 4 vCPUs (AMD EPYC).", "PBE0-D3(BJ) saddle search and vibrations, in the DFT code (16 atoms): 1,032 s on 8 vCPUs (AMD EPYC)."]}